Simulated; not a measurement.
{"material": "amorphous Si₃₆Ge₈Se₅₆", "family": "selector and phase-change alloys", "design": {"base": "Se", "second": "Si", "second_percent": 36, "third": "Ge", "third_percent": 8, "fourth": null, "fourth_percent": 0}, "nominal_atomic_percent": {"Ge": 8.0, "Se": 56.0, "Si": 36.0}, "method": "One cell of this glass, which learned potentials quenched from the melt and DFT then relaxed. One cell's values scatter about the glass's. The melts were cooled under a load, which was chosen to bring six trial glasses near their measured densities. So fast a quench leaves more disorder than a real glass has, and the composition may really crystallise or unmix. VASP then calculated the cells in r²SCAN+rVV10 at one k-point, without spin. A cell counts as relaxed if no force is over 0.15 eV/Å. A learned potential proposes how the ions follow a strain or a field, and directions in which it slides are pinned. That can leave one cell's modulus a fifth too high. The moduli are Voigt's averages, an upper bound. Neighbours are counted within 0.4 Å of the sum of their covalent radii but not across four-membered rings, and their means are over the atoms. The mean bond length averages each kind of bond's median. The formation energy is from the elements' crystals and molecules, whose runs had their own cutoff and k-meshes, with no correction. The electrons' responses are plain r²SCAN's. The spectrum is of independent electrons on a finer mesh, with the empty bands raised by HSE06's shift. Tauc's line is fitted where α is 100,000 to 400,000 per cm. The index is at 1550 nm, from that spectrum alone. The index leaves out the defects' absorption, below the Tauc gap or under 0.25 eV in r²SCAN. A nearly gapless cell's index can be a fifth from the others'.", "check_against_measurements": {"summary": "Against measurements on chalcogenide films and glasses, this method's mean error, and its root-mean-square error in a change, were: density 3% low and 4% (32 cases, and 1 with no value); Young's modulus 14% low and 20% (32 cases); index 7% high and 11% (18 cases); dielectric constant κ 4% high and 24% (8 cases, and 2 with no value); Tauc gap 22% low and 29% (27 cases). Over amorphous materials of all sorts, they were 1% high and 2% for 50 bond lengths, and 1% high and 13% for 53 coordination numbers. Between like materials the Tauc gap did no better than predicting no change. There were too few cases to judge dielectric constant κ. No formation energy or thermal conductivity was compared.", "properties": {"density": {"bar": "met", "least_change_taken_as_resolved": "10%"}, "Young's modulus": {"bar": "missed, with an error in a change of 20%, against a bar of 13% and 44% for predicting no change", "least_change_taken_as_resolved": "22%"}, "refractive index": {"bar": "missed, with an error in a change of 11%, against a bar of 3.5% and 22% for predicting no change", "least_change_taken_as_resolved": "13%"}, "mean bond length": {"bar": "missed, with an error in a change of 2.7% among films, against a bar of 2% and 22% for predicting no change", "least_change_taken_as_resolved": "4%"}, "mean coordination number": {"bar": "missed, with an error in a change of 13% (15% among films), against a bar of 10% and 69% for predicting no change", "least_change_taken_as_resolved": "17%"}}, "failed": {"Tauc gap, between like materials": "an error in a change of 29%, against a bar of 9% and 24% for predicting no change"}}, "atoms_in_the_cell": {"Ge": 8, "Se": 56, "Si": 36}, "density_g_per_cm3": 3.285, "youngs_modulus_gpa": 15.194, "mean_coordination": 2.84, "mean_bond_length_angstrom": 2.327, "formation_energy_ev_per_atom": -0.29, "static_dielectric_constant": 7.093, "refractive_index": 2.338, "tauc_gap_ev": 2.137, "bulk_modulus_gpa": 12.83, "shear_modulus_gpa": 5.832, "electronic_dielectric_constant": 5.276, "hse06_gap_between_levels_at_gamma_ev": 1.694, "failures": [], "structure_from_the_learned_potential": {"cubic_cell_side_angstrom": 14.34, "positions_angstrom": {"Ge": [[12.719, 2.583, 4.566], [0.003, 12.944, 12.088], [1.853, 12.038, 13.472], [12.455, 13.737, 10.468], [0.093, 1.237, 12.681], [10.922, 11.123, 9.737], [0.395, 12.108, 1.233], [5.907, 13.126, 14.052]], "Se": [[12.547, 8.679, 3.269], [2.778, 8.689, 9.837], [10.881, 5.554, 1.608], [13.051, 4.861, 5.516], [3.494, 0.83, 11.881], [2.799, 12.841, 2.893], [9.725, 5.122, 8.424], [9.245, 8.008, 13.733], [13.608, 1.89, 10.388], [1.273, 9.809, 1.538], [13.574, 10.459, 6.146], [11.558, 4.985, 11.768], [10.513, 2.344, 2.328], [6.042, 4.607, 7.906], [5.112, 12.473, 5.938], [4.043, 6.378, 12.491], [7.082, 0.185, 10.753], [5.46, 7.917, 0.807], [2.501, 5.185, 9.25], [5.359, 9.834, 11.833], [7.034, 7.917, 8.556], [1.973, 13.863, 6.433], [12.627, 12.318, 13.783], [12.347, 1.921, 13.725], [1.112, 1.269, 1.656], [12.82, 8.438, 14.033], [10.355, 10.912, 1.335], [8.752, 7.987, 3.252], [4.635, 1.178, 8.373], [13.668, 10.141, 11.076], [10.146, 8.816, 10.211], [13.621, 13.261, 8.382], [9.211, 4.698, 5.085], [8.264, 0.432, 4.947], [0.194, 4.679, 1.955], [5.407, 7.236, 5.229], [5.715, 10.97, 2.779], [9.955, 2.105, 10.614], [1.909, 7.886, 6.497], [9.792, 10.693, 5.171], [4.519, 1.51, 4.515], [7.752, 5.281, 11.281], [0.358, 6.54, 11.813], [9.303, 0.346, 13.692], [1.438, 3.294, 12.851], [2.656, 4.496, 5.065], [6.32, 2.616, 13.545], [3.617, 4.086, 1.377], [2.592, 7.311, 2.956], [7.145, 4.319, 2.361], [11.018, 7.724, 6.749], [9.01, 12.231, 8.535], [11.794, 13.485, 3.68], [8.607, 11.542, 12.293], [4.077, 12.248, 9.508], [11.409, 1.77, 6.438]], "Si": [[8.844, 1.009, 1.482], [6.842, 2.263, 1.401], [4.195, 8.522, 13.334], [3.152, 0.25, 1.381], [6.643, 9.85, 1.011], [3.175, 7.122, 8.215], [9.387, 4.264, 2.834], [12.314, 11.545, 7.735], [12.162, 10.265, 12.829], [10.479, 14.328, 5.433], [1.568, 3.31, 0.743], [10.882, 7.111, 3.236], [9.721, 4.377, 10.576], [7.634, 5.769, 9.049], [3.618, 13.616, 13.614], [6.63, 11.003, 13.313], [4.846, 14.285, 10.281], [11.823, 9.306, 5.32], [8.339, 13.628, 2.953], [11.111, 5.965, 5.225], [3.916, 13.486, 7.605], [5.152, 0.894, 2.408], [7.109, 0.542, 13.015], [3.593, 13.79, 4.826], [5.404, 6.754, 7.456], [2.237, 5.088, 2.897], [9.925, 9.681, 12.289], [6.242, 13.112, 2.095], [0.251, 8.646, 12.619], [2.429, 6.708, 10.928], [2.089, 9.66, 13.742], [11.878, 2.724, 11.676], [10.389, 12.406, 6.775], [3.194, 6.732, 5.032], [8.821, 9.185, 1.328], [10.046, 12.077, 3.251]]}}, "structure_relaxed_by_dft": {"cubic_cell_side_angstrom": 14.486, "positions_angstrom": {"Ge": [[12.736, 2.592, 4.54], [14.468, 12.866, 12.127], [1.818, 12.2, 13.703], [12.733, 13.966, 10.49], [0.258, 1.246, 12.871], [10.981, 11.281, 9.931], [0.31, 12.249, 1.307], [5.97, 13.259, 14.216]], "Se": [[12.59, 8.725, 3.329], [3.017, 8.765, 9.938], [10.958, 5.615, 1.611], [13.07, 4.892, 5.463], [3.508, 0.791, 12.071], [2.827, 13.067, 2.947], [9.838, 4.982, 8.392], [9.355, 8.152, 13.893], [13.921, 1.825, 10.485], [1.222, 9.965, 1.623], [13.558, 10.438, 6.322], [11.819, 4.925, 11.657], [10.592, 2.365, 2.279], [6.147, 4.563, 7.906], [5.147, 12.74, 6.016], [3.983, 6.532, 12.823], [7.112, 0.132, 10.912], [5.499, 8.102, 0.915], [2.738, 5.23, 9.579], [5.334, 9.979, 12.074], [7.159, 7.833, 8.671], [2.043, 14.2, 6.484], [12.729, 12.478, 13.898], [12.541, 1.917, 13.792], [1.168, 1.349, 1.613], [12.933, 8.606, 14.111], [10.478, 11.007, 1.364], [8.787, 8.081, 3.236], [4.665, 1.238, 8.58], [13.844, 10.396, 11.225], [10.263, 8.894, 10.327], [13.878, 13.258, 8.437], [9.24, 4.725, 5.046], [8.347, 0.427, 4.946], [0.246, 4.756, 1.938], [5.417, 7.236, 5.316], [5.758, 11.148, 2.826], [10.204, 1.995, 10.65], [1.932, 7.789, 6.706], [9.836, 10.838, 5.197], [4.603, 1.607, 4.49], [7.955, 5.127, 11.297], [0.348, 6.842, 11.781], [9.385, 0.391, 13.807], [1.476, 3.436, 12.976], [2.653, 4.51, 5.084], [6.375, 2.602, 13.686], [3.674, 4.148, 1.428], [2.559, 7.394, 3.075], [7.221, 4.319, 2.342], [10.979, 7.739, 6.746], [9.116, 12.4, 8.613], [11.874, 13.605, 3.711], [8.647, 11.638, 12.399], [4.068, 12.438, 9.574], [11.466, 1.772, 6.433]], "Si": [[8.92, 1.001, 1.469], [6.904, 2.267, 1.396], [4.183, 8.682, 13.606], [3.188, 0.291, 1.392], [6.71, 10.019, 1.069], [3.312, 7.116, 8.382], [9.468, 4.287, 2.804], [12.366, 11.653, 7.888], [12.216, 10.443, 12.926], [10.556, 14.425, 5.47], [1.638, 3.409, 0.704], [10.903, 7.172, 3.248], [9.943, 4.265, 10.553], [7.769, 5.66, 9.078], [3.644, 13.729, 13.812], [6.701, 11.122, 13.488], [4.865, 14.433, 10.444], [11.822, 9.365, 5.373], [8.419, 13.769, 2.951], [11.131, 6.0, 5.217], [3.95, 13.736, 7.698], [5.211, 0.924, 2.408], [7.176, 0.525, 13.166], [3.648, 14.052, 4.869], [5.503, 6.73, 7.539], [2.263, 5.154, 2.926], [10.004, 9.796, 12.382], [6.295, 13.286, 2.131], [0.287, 8.859, 12.795], [2.512, 6.874, 11.126], [2.102, 9.836, 14.002], [12.127, 2.654, 11.717], [10.486, 12.528, 6.849], [3.19, 6.741, 5.136], [8.898, 9.327, 1.334], [10.126, 12.207, 3.255]]}}, "run_times": ["melt and quench on a learned NEP in LAMMPS, and an anneal on PET-MAD-S 1.6, 6 runs (100 atoms): 736 to 1,234 s each on 4 vCPUs (AMD EPYC, Intel Xeon).", "r²SCAN+rVV10 relaxation in VASP, 6 runs (100 atoms): 340 to 2,142 s each on 16 vCPUs (AMD EPYC, Intel Xeon).", "r²SCAN response to a field in VASP, 3 runs (100 atoms): 1,290 to 1,538 s each on 16 vCPUs (AMD EPYC, Intel Xeon).", "r²SCAN+rVV10 force constants in VASP, 3 runs (100 atoms): 477 to 768 s each on 16 vCPUs (AMD EPYC, Intel Xeon).", "r²SCAN+rVV10 elastic constants in VASP, 6 runs (100 atoms): 780 to 1,358 s each on 16 vCPUs (AMD EPYC).", "HSE06 levels in VASP, 4 runs (100 atoms): 124 to 275 s each on 16 vCPUs (AMD EPYC, Intel Xeon).", "r²SCAN optical spectrum in VASP, 4 runs (100 atoms): 415 to 584 s each on 16 vCPUs (AMD EPYC).", "r²SCAN response to a field in VASP, with no result: 7,107 s on 16 vCPUs (AMD EPYC)."]}